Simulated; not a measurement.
{"formula": "DyHoTm2N4", "space_group": "P2/m", "property": "band gap", "method": {"name": "HSE06, without phonons or spin–orbit coupling", "program": "our DFT code", "known_error": "In our tests on six semiconductors with 4f electrons in the core, HSE06's gap was narrower than the measured one, mostly an edge of absorption, by 0.35 eV on average and by up to 0.6."}, "notes": ["Real 4f levels can lie within the gap, and absorb light below it.", "Coordinates of k are in the reciprocal axes of the conventional cell.", "The remaining notes are on the crystal's structure and ground state.", "Dy, Ho and Tm are calculated as trivalent, with their 4f electrons held in the core, so those moments and levels are left out. Their PAW files are pslibrary's, regenerated with an added f projector that was set by agreement with VASP.", "Tm's empty 4f level may really lie below the conduction band, and narrow the gap."], "structure": {"cell": {"a": 5.911, "b": 3.413, "c": 5.912, "beta": 109.47}, "sites": [["Dy", "1a", 0, 0, 0], ["Ho", "1e", 0.5, 0.5, 0], ["Tm", "1f", 0, 0.5, 0.5], ["Tm", "1g", 0.5, 0, 0.5], ["N", "2m", 0.2495, 0, 0.7465], ["N", "2n", 0.252, 0.5, 0.254]], "relaxed_in": "r²SCAN", "starting_structure": "a calculated one from the Alexandria database"}, "values": {"band_gap_eV": 0.93, "gap_type": "direct", "valence_top_at": "Γ", "conduction_bottom_at": "Γ", "least_direct_gap_eV": 0.93}, "ground_state": {"method": "r²SCAN", "program": "our DFT code", "energy_above_hull_meV_per_atom": 5, "band_gap_eV": 0.44, "magnetic_order_without_4f_moments": "none"}, "notes_on_the_results": {"notes": ["The conduction bands are as low at the zone-boundary point k = (0.5, 0.5, −0.5), to within 0.01 eV."]}, "run_times": {"this_property": ["Our DFT code, HSE06 single point with band energies (8 atoms, 128 k-points, bands at 2 k-points): 2.8 min on 16 vCPUs (Intel Xeon)."]}}